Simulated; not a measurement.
{"conductor": "Al3Sc (L12)", "space_group": "Pm-3m (221)", "shape": "a free-standing (111) film", "atoms_in_the_bare_cut's_repeat": "Al9Sc3", "cover_on_the_upper_face": "O", "nominal_thickness_nm_at_r²SCAN's_lattice": 0.71, "series": ["The (111) films of Al3Sc (L12), with O on the upper face", "Covers on the 0.71 nm (111) film of Al3Sc (L12)"], "about": "The ballistic conductance counts the channels that are open along the current, with the atoms at rest. It's the most that this perfect periodic structure could pass, with ideal contacts, and isn't a resistivity: a real line conducts far less once it's longer than a mean free path, and roughness can scatter its surface's states most.", "method": "Plane-wave PAW DFT in VASP, in r²SCAN, PBEsol and RPBE, at 450 eV, with the datasets O, Al and Sc_sv, about 13 Å of vacuum and no dipole correction. The structure is r²SCAN's, and in PBEsol and RPBE it's scaled evenly to that method's own bulk volume, without being relaxed again. The self-consistent run, which gives the work function, has a Gaussian smearing of 0.06 eV, and k-points that span 60 Å or more. In its fixed potential we took the bands and their slopes at 481 k-points in r²SCAN, on a mesh that is 2 times as fine near the Fermi level. Our own script then continued each level linearly across its cell of that mesh, found the chemical potential at 300 K, and averaged the number of open channels over the electrons' energies. The bulk's values are calculated likewise, along the same direction. The nominal thickness is that of a layer that holds the conductor's atoms at the bulk's mean volume for an atom. The adsorption energy is over the bare film and half of a molecule of O2, at 0 K and with no zero-point energy, so a negative one binds. 1 fΩ m² is 10⁻¹⁵ Ω m², and one quantum is 77.5 µS.", "structure_found_by": "It's a flat cut through the crystal. It keeps r²SCAN's bulk lattice along its plane, in the shortest repeat. PBEsol relaxed all its atoms, both as cut and from a shaken start with no symmetry. The shaken one ended no lower, to within 5 meV, so r²SCAN then relaxed the other. Longer repeats and other packings weren't searched, so it needn't be the lowest form, and a real film might reconstruct or break up. One O atom in each repeat was then set on the upper face at 6 places in turn, and the whole film was shaken and relaxed in PBEsol. Those ended up to 1.16 eV apart, and r²SCAN relaxed the lowest, in any symmetry that it nearly had and that cost it no energy. It did the same for the next that was over 0.02 eV higher, and this is the lower of the two. Other coverages, other orders and starts beneath the face weren't tried. The cover has one atom in each repeat of the bare film, or 3.5 per nm². It's perfectly ordered, so it changes the bands but scatters nothing. Its atoms lie 5.8 Å apart, in rows that are 5.0 Å apart and run at 60° to [10-1] and 30° to [1-21]. r²SCAN's relaxation has 0.1 eV of smearing, and k-points that span 40 Å or more. With those it also tried a start with parallel moments and one with mixed signs. No moment of 0.1 μB stayed that lowers the cell by 3 meV, so the final runs start with no spin.", "tests": "Our sums gave free electrons' exact conductance within 1% in one, two and three dimensions, but they can miscount at a node or a small gap, usually upwards, unless the mesh there is very fine. Several metals' bulk conductances are within about 1% of those that a second code, our DFT code, gave by another method, and CoSi's and CuAl2's within 3%. A finer mesh moved most tested bulks' by at most about 1%. In seven films, of Cu, Ru, Mo, NiAl, MoP, CoSi and NbAs, a cutoff of 600 eV, 5 Å more vacuum, denser k-points or a finer mesh for the bands moved r²SCAN's conductance by at most 1.1%, its excess energy by 0.4% and its work function by 0.03 eV (0.7%). ", "lab_check": "The conductance hasn't been checked against measurements. The work functions missed our check, on 24 clean faces of ten elements, in films of 1.5 nm or more, against Derry, Kern and Worth's recommended values (as arXiv:1902.07811 quotes them). On average r²SCAN's were 0.28 eV (5.9%) off, PBEsol's 0.20 eV (4.2%) and RPBE's 0.41 eV (8.7%), mostly too low, where our mark was 5%. Their changes between faces were 38 to 43% off, against a mark of 35%, though about 89% had the right sign.", "doubts": ["Some of these results are doubtful; see the notes after them."], "results": {"r²SCAN": {"ballistic_conductance_along": {"[10-1]": {"in_quanta_of_2e2_over_h_per_nm_of_width": 3.3, "per_area_of_the_cross_section_per_fOhm_m2": 0.362, "the_bulk's_per_fOhm_m2": 0.571, "over_the_bulk's": 0.633, "over_the_bare_film's": 1.32, "quanta_with_the_chemical_potential_shifted_by_eV": {"-0.2": 3.99, "-0.1": 3.93, "+0.1": 2.91, "+0.2": 2.95}, "conductivity_over_the_bulk's_if_all_states_had_one_lifetime": 0.282}, "[1-21]": {"in_quanta_of_2e2_over_h_per_nm_of_width": 3.4, "per_area_of_the_cross_section_per_fOhm_m2": 0.372, "the_bulk's_per_fOhm_m2": 0.562, "over_the_bulk's": 0.662, "over_the_bare_film's": 1.37, "quanta_with_the_chemical_potential_shifted_by_eV": {"-0.2": 4.05, "-0.1": 3.86, "+0.1": 3.1, "+0.2": 3.04}, "conductivity_over_the_bulk's_if_all_states_had_one_lifetime": 0.335}}, "density_of_states_at_the_chemical_potential_per_eV_and_atom_of_the_conductor": 0.498, "the_bulk's_density_of_states": 0.291, "mean_of_the_two_faces'_work_functions_eV": 4.29, "adsorption_energy_eV_per_atom": -4.85}, "PBEsol": {"lengths_scaled_by": 0.9967, "ballistic_conductance_along": {"[10-1]": {"in_quanta_of_2e2_over_h_per_nm_of_width": 3.39, "per_area_of_the_cross_section_per_fOhm_m2": 0.372, "the_bulk's_per_fOhm_m2": 0.576, "over_the_bulk's": 0.646, "over_the_bare_film's": 1.34, "quanta_with_the_chemical_potential_shifted_by_eV": {"-0.2": 3.86, "-0.1": 4.1, "+0.1": 2.95, "+0.2": 3.08}, "conductivity_over_the_bulk's_if_all_states_had_one_lifetime": 0.282}, "[1-21]": {"in_quanta_of_2e2_over_h_per_nm_of_width": 3.49, "per_area_of_the_cross_section_per_fOhm_m2": 0.383, "the_bulk's_per_fOhm_m2": 0.567, "over_the_bulk's": 0.676, "over_the_bare_film's": 1.39, "quanta_with_the_chemical_potential_shifted_by_eV": {"-0.2": 3.91, "-0.1": 4.02, "+0.1": 3.15, "+0.2": 3.26}, "conductivity_over_the_bulk's_if_all_states_had_one_lifetime": 0.339}}, "density_of_states_at_the_chemical_potential_per_eV_and_atom_of_the_conductor": 0.571, "the_bulk's_density_of_states": 0.31, "mean_of_the_two_faces'_work_functions_eV": 4.29, "adsorption_energy_eV_per_atom": -4.66}, "RPBE": {"lengths_scaled_by": 1.0122, "ballistic_conductance_along": {"[10-1]": {"in_quanta_of_2e2_over_h_per_nm_of_width": 3.27, "per_area_of_the_cross_section_per_fOhm_m2": 0.354, "the_bulk's_per_fOhm_m2": 0.562, "over_the_bulk's": 0.63, "over_the_bare_film's": 1.19, "quanta_with_the_chemical_potential_shifted_by_eV": {"-0.2": 3.87, "-0.1": 3.96, "+0.1": 2.97, "+0.2": 3.05}, "conductivity_over_the_bulk's_if_all_states_had_one_lifetime": 0.282}, "[1-21]": {"in_quanta_of_2e2_over_h_per_nm_of_width": 3.39, "per_area_of_the_cross_section_per_fOhm_m2": 0.367, "the_bulk's_per_fOhm_m2": 0.556, "over_the_bulk's": 0.659, "over_the_bare_film's": 1.24, "quanta_with_the_chemical_potential_shifted_by_eV": {"-0.2": 3.95, "-0.1": 3.87, "+0.1": 3.16, "+0.2": 3.19}, "conductivity_over_the_bulk's_if_all_states_had_one_lifetime": 0.338}}, "density_of_states_at_the_chemical_potential_per_eV_and_atom_of_the_conductor": 0.56, "the_bulk's_density_of_states": 0.328, "mean_of_the_two_faces'_work_functions_eV": 4.13, "adsorption_energy_eV_per_atom": -4.26}}, "agreement_on_the_conductance_per_area": {"[10-1]": {"range_across_methods_as_percent_of_their_mean": 5, "it_is": "below the bulk's in every method"}, "[1-21]": {"range_across_methods_as_percent_of_their_mean": 4, "it_is": "below the bulk's in every method"}}, "inside_the_film": {"about": "In r²SCAN. The shares of the conductance along [10-1] weigh each state by its projections on the atoms' spheres, which favour d orbitals.", "layers": 3, "spacings_of_the_top_layers_in_the_bulk_and_here_A": [[2.359, 2.456], [2.359, 2.431]], "the_cover": {"atoms_per_nm2": 3.5, "height_over_the_conductor's_highest_atom_A": 0.81, "bonds_within_1.25_times_its_shortest_A": {"Al": [1.83, 1.83], "Sc": [2.04]}, "percent_of_the_conductance": 3.2}, "percent_of_the_conductance_by_layer_from_the_top": [["Al3Sc", 30.5], ["Al3Sc", 36.0], ["Al3Sc", 30.2]]}, "structure_in_r²SCAN": {"repeat_A": [[5.7793, 0.0, 0.0], [2.8897, 5.0051, 0.0]], "currents'_directions": {"[10-1]": [1.0, 0.0, 0.0], "[1-21]": [0.0, -1.0, 0.0]}, "atoms_A": [["Al", 1.345, 0.799, 7.395], ["Al", 2.825, 3.384, 7.394], ["Al", 4.324, 0.789, 7.394], ["Sc", 5.719, 3.325, 7.581], ["Al", 7.218, 4.191, 9.836], ["Al", 5.749, 1.659, 9.916], ["Al", 4.291, 4.184, 9.916], ["Sc", 2.85, 1.668, 9.823], ["Al", 4.296, 2.504, 12.151], ["Al", 2.838, -0.073, 12.434], ["Al", 1.336, 2.529, 12.434], ["Sc", -0.046, -0.003, 12.295], ["O", 1.522, 0.902, 13.242]]}, "notes_on_the_results": {"doubts": ["Of the bare film. In r²SCAN, PBEsol and RPBE the conductance changes by over half within 0.1 eV of the chemical potential, so a small error in the levels would move it much."]}, "run_times": ["r²SCAN relaxation of a bulk crystal, in VASP (4 atoms): 21 s on 16 vCPUs (AMD EPYC).", "r²SCAN bands of a bulk crystal, in VASP (4 atoms): 249 s on 32 vCPUs (Intel Xeon).", "PBEsol relaxation of a bulk crystal, in VASP, 2 runs (4 atoms): 11 to 19 s each on 16 vCPUs (AMD EPYC).", "PBEsol bands of a bulk crystal, in VASP (4 atoms): 132 s on 32 vCPUs (AMD EPYC).", "RPBE relaxation of a bulk crystal, in VASP, 2 runs (4 atoms): 11 to 17 s each on 16 vCPUs (AMD EPYC).", "RPBE bands of a bulk crystal, in VASP (4 atoms): 50 s on 32 vCPUs (AMD EPYC).", "PBEsol relaxation of a film, in VASP, 10 runs (12 to 13 atoms): 53 to 1,930 s each on 16 vCPUs (AMD EPYC, Intel Xeon).", "r²SCAN relaxation of a film, in VASP, 3 runs (12 to 13 atoms): 182 to 1,043 s each on 16 vCPUs (AMD EPYC, Intel Xeon).", "r²SCAN single point of a film, in VASP, 7 runs (12 to 13 atoms): 151 to 623 s each on 16 vCPUs (AMD EPYC, Intel Xeon).", "r²SCAN bands of a film, in VASP, 2 runs (12 to 13 atoms): 1,647 to 7,573 s each on 16 vCPUs (AMD EPYC).", "r²SCAN single point of a bulk crystal, in VASP (4 atoms): 198 s on 16 vCPUs (AMD EPYC).", "PBEsol bands of a film, in VASP, 2 runs (12 to 13 atoms): 2,171 to 2,947 s each on 16 vCPUs (AMD EPYC).", "PBEsol single point of a bulk crystal, in VASP (4 atoms): 56 s on 16 vCPUs (AMD EPYC).", "RPBE bands of a film, in VASP, 2 runs (12 to 13 atoms): 1,480 to 2,720 s each on 16 vCPUs (Intel Xeon).", "RPBE single point of a bulk crystal, in VASP (4 atoms): 57 s on 16 vCPUs (Intel Xeon).", "r²SCAN relaxation of a molecule, in VASP, 2 runs (2 atoms): 24 to 63 s each on 16 vCPUs (AMD EPYC).", "r²SCAN single point of a molecule, in VASP (2 atoms): 34 s on 16 vCPUs (AMD EPYC).", "PBEsol single point of a film, in VASP (12 atoms): 77 s on 16 vCPUs (AMD EPYC).", "PBEsol relaxation of a molecule, in VASP, 2 runs (2 atoms): 14 to 30 s each on 16 vCPUs (AMD EPYC).", "PBEsol single point of a molecule, in VASP (2 atoms): 14 s on 16 vCPUs (AMD EPYC).", "RPBE single point of a film, in VASP (12 atoms): 140 s on 16 vCPUs (AMD EPYC).", "RPBE relaxation of a molecule, in VASP, 2 runs (2 atoms): 17 to 28 s each on 16 vCPUs (AMD EPYC).", "RPBE single point of a molecule, in VASP (2 atoms): 13 s on 16 vCPUs (AMD EPYC)."]}